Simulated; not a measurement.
{"formula": "MgHf2Ti", "space_group": "P4/mmm", "property": "orbital make-up of the electronic states", "method": {"name": "r²SCAN, with Löwdin's projections of the states", "program": "our DFT code", "known_error": "In our tests on 61 crystals, our DFT code and VASP agreed within 0.05 eV on a centre and 1 point on a share nine times in ten, but another choice of orbitals often changes a share by 10 to 60% of itself, and typically moves a centre by 0.1 eV, or by 0.3 for an early metal's d and 0.7 for a metal's p."}, "notes": ["Our DFT code projects the states on free atoms' orbitals, made orthogonal by Löwdin's method, and our own script averages over energy, so counts and shares are approximate.", "A shell's centre is the mean energy of the middle 80% of its filled states, over all its element's atoms, and its marks are the means around their 10% and 90% points. Its count includes its share of the bonds, so a formally empty shell has one too.", "Energies are from the Fermi level, and states are counted down to −17 eV. A shell may have gaps between its marks, so its centre is a mean and needn't be a level. Weight in a distant band can pull a mark far out, and the centre too.", "Densities of states are of both spins, and are converged to about 5%, except beside narrow peaks and in dips. Those at the Fermi level are averaged over about 0.1 eV, so beside a steep edge they take in its tail.", "The rest of the states lies in shells that aren't named, such as most elements' outer s, or in no orbital, as between the atoms. Most metals' empty p shells aren't projected on, so their neighbours' counts and shares take in part of that weight.", "These states are calculated without spin–orbit coupling, which would split Hf 5d."], "structure": {"cell": {"a": 3.011, "c": 9.281}, "sites": [["Mg", "1a", 0, 0, 0], ["Hf", "2h", 0.5, 0.5, 0.2761], ["Ti", "1b", 0, 0, 0.5]], "relaxed_in": "r²SCAN", "starting_structure": "a calculated one from the Alexandria database"}, "values": {"filled_shells": {"Hf 5d": {"electrons_per_atom": 3.3, "centre_eV": -1.4, "lower_mark_eV": -3.0, "upper_mark_eV": -0.3}, "Ti 3d": {"electrons_per_atom": 2.8, "centre_eV": -1.32, "lower_mark_eV": -2.6, "upper_mark_eV": -0.3}}, "states_at_the_fermi_level_per_eV_per_atom": 0.94, "mean_states_per_eV_per_atom_in_ranges_from_the_fermi_level": {"−1.5 to 0 eV": 1.1, "−0.3 to 0 eV": 0.87, "0 to 0.3 eV": 0.78, "0 to 1.5 eV": 1.1}, "shares_at_the_fermi_level_percent": {"Hf 5d": 59, "Ti 3d": 18, "the rest": 23}, "states_at_the_fermi_level_per_eV_per_atom_of_its_element": {"Hf 5d": 1.11, "Ti 3d": 0.69}}, "ground_state": {"method": "r²SCAN", "program": "our DFT code", "energy_above_hull_meV_per_atom": 65, "magnetic_order": "none"}, "notes_on_the_results": {"notes": ["Within 1.5 eV of the Fermi level the density of states, per eV and atom and averaged over about 0.1 eV, is highest (1.95) at +1.15 eV. Within 1.5 eV of the Fermi level it is lowest (0.40) at +0.50 eV."]}, "run_times": {"this_property": ["Our DFT code, r²SCAN single point with density of states (4 atoms, 576 k-points, 3,388-point k-mesh for the density of states): 29 s on 4 vCPUs (Intel Xeon)."]}}